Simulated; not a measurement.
{"series": "Guests put into the same voids of amorphous Cu₅₀Ta₅₀, in which only the guest changes", "guest": "Zr", "host": "amorphous Cu₅₀Ta₅₀", "what": "One extra Zr atom, put in turn into each cell's roomiest void and the roomiest that lies 4.5 Å or more from that, and the lowest way that was found out of the place in which it comes to rest. That can be the site of a host atom, which it has pushed away. These are single hops, often uphill or with neighbours moving too, and not a path across the film.", "method": "Plane-wave PAW DFT in our DFT code, in neutral cells at the host's own lattice, with a Gaussian smearing of 0.1 eV and no vibrational terms. r²SCAN relaxed the atoms to about 0.025 eV/Å, and ran climbing-image elastic bands to 0.06, at the one k-point (¼, ¼, ¼) and without the program's default test that a top has only one unstable direction. Its energies are single points with a search for lower electronic states, on a shifted 2×2×2 mesh, with a smooth cutoff centred on 510 eV, and are extrapolated to no smearing. PBEsol and RPBE have the same structures, scaled to the host's volume in that functional, with no relaxation or search of their own, so a very low barrier can come out negative. They start from r²SCAN's state, or for a foreign guest from V to Ni afresh, with a moment on it.", "search": "The learned potential PET-MAD-S 1.6 let the guest fall, up to six times, to any lower state that it found within 2 Å or behind a barrier under 0.3 eV. It then pulled it in up to 16 directions until it rested in a well 2 Å or more away, and relaxed up to six of those paths. r²SCAN ran up to four of the lowest. From r²SCAN's start, another learned potential then made bands to up to 32 points around the guest, and r²SCAN ran up to three of the lowest. Where r²SCAN met a lower start, both searches proposed again from there, for up to six rounds in all. r²SCAN's lowest band from the last start that moves the guest 1.8 Å or more is given, with any that ends in a well preferred. In 2 of the voids a like guest's result pointed to a much lower path or site, so its path, or its whole structure with this guest in its place, was tried too, with more rounds from any lower start. ", "definitions": "The solution energy is the cell's with the guest, less the host's and that of an atom of the guest's element. Where the host relaxed to a lower state once the guest was taken out, that state is the reference (host_settled_by_eV). The barrier is the path's top over its start, and the top over the element is the sum of those two. Any settling of the glass along the path counts in its top and end. An element's reference is its crystal, relaxed in each functional: hexagonal close-packed Zr. A rate is (kT/h) exp(−barrier/kT), with that prefactor assumed, for a guest that is already at the start. It ignores the hop back, and so is no rate of diffusion. Neighbours lie within 0.45 Å of the sum of the two covalent radii. Charges and volumes are Bader's, and are null where the program warned of unstable basins at or beside the guest, and for Be, whose charges proved erratic. Moments are Hirshfeld's, and in a host that is otherwise no magnet a small one on the cell alone may be an artefact. atoms_near lists those within 3.6 Å of the guest, by their x, y and z from it in Å. band is at the one k-point, and gives each image's distance of the guest from its start in Å, and its energy in eV. Of the other bands, an unfinished one was usually stopped as too high, so its top is no saddle, and one to no well ends under 0.05 eV below its top. band's_warnings are the program's own codes. estimated_change_at_a_relaxed_volume_eV comes from the pressures and the bulk modulus, and isn't included in any value.", "lab_check": "This missed its check. In 16 scored cases in glasses of metals alone, the main method's mean barrier was on average 48% from the measured activation energy of diffusion (Hahn et al., 1987; Dörner and Mehrer, 1991; Sharma et al., 1994; Faupel et al., 2003; Rigoni et al., 2024), and too low in all, where our mark was 20%. So these single hops' barriers and rates shouldn't be taken for those of long-range diffusion. Changes between guests in one glass were off by a mean of 0.18 eV, or 65% of their measured size, and 8 of the 8 over 0.3 eV had the right sign. Ag's mean barrier in CuZr was 32% over a doubtful measurement that we had set aside beforehand. No solution energy was checked.", "known_errors": "Sites differ, so in nitrides and carbides a case's mean solution energy has a standard error of about 0.24 eV (34% of its typical size), and its mean barrier one of 0.23 eV (18%). In other hosts those are 0.16 eV (26%) and 0.18 eV (16%). A missed path leaves a barrier too high, and a missed site leaves a solution energy too high and usually its barrier too low. A settling of the glass that no run exposed counts as binding, and leaves a solution energy too low. The later rounds of the search lowered the first round's top by over 0.1 eV in 161 of 791 voids. In 5% of hops the motion across the top is chiefly the host's, so the barrier of the guest's own step may differ. In 15 cases, a search twice as hard from another seed moved 90 solution energies by a mean of 0.24 eV (31% of their mean size): 22 down and 14 up by over 0.1 eV, and at worst by 2.0. It moved 88 barriers by a mean of 0.29 eV (22% of their mean size): 22 down and 24 up by over 0.1 eV, and at worst by 2.5. It moved those 15 cases' mean barriers by a mean of 0.16 eV (12% of their mean size). Going from the one k-point to the mesh moved 1309 barriers of voids and vacancies by a mean of 0.05 eV (5% of their mean size), and a 3×3×3 mesh then moved 16 voids' barriers by a mean of 0.02 eV (1% of their mean size). VASP's r²SCAN, on the same structures, differed from 23 barriers by a mean of 0.005 eV (0.5% of their mean size). The test of a top's order left 13 voids' barriers unchanged, 12 of them in metallic glasses. Three more, in trial cells of nitrides, gave no comparison, as the repeat found a lower start. No larger cell was tried.", "the_host": {"cells": "3 periodic cells with no surface, chosen from four or five for a low energy and no strong Bragg peak, though so small a cell can be partly ordered or demixed. Learned potentials quenched them from the melt (NEP89, under 1 GPa, at about 2 K/ps; PET-MAD-S 1.6 at about 50 K/ps). The learned PET-MAD-S 1.6 annealed each briefly and kept whichever of 550 or more local disturbances, swaps of unlike atoms among them, lowered it, and r²SCAN relaxed it to about zero stress. Such a glass can still settle further, and a deposited film can be more porous, less pure or crystalline.", "atoms_in_a_cell": {"Cu": 50, "Ta": 50}, "in_r²SCAN_without_spin": {"density_g_cm3": 13.54, "one_cell's_rough_bulk_modulus_GPa": 190, "states_at_the_Fermi_level_per_eV_and_atom": 0.66}}, "over_the_voids": {"solution_energy_eV": {"count": 6, "mean": {"r²SCAN": 0.49, "PBEsol": 0.45, "RPBE": 0.5}, "r²SCAN's_range": [-0.09, 1.55], "r²SCAN's_standard_error": 0.27, "methods'_agreement_beyond_0.05_eV": {"on_each_member's_sign": {"agree": 6, "disagree": 0}, "on_each_pair's_order": {"agree": 14, "disagree": 0, "too_close_to_tell": 1}}}, "barrier_eV": {"count": 6, "mean": {"r²SCAN": 1.34, "PBEsol": 1.36, "RPBE": 1.16}, "r²SCAN's_range": [0.55, 2.18], "r²SCAN's_standard_error": 0.22, "methods'_agreement_beyond_0.05_eV": {"on_each_member's_sign": {"agree": 6, "disagree": 0}, "on_each_pair's_order": {"agree": 12, "disagree": 2, "too_close_to_tell": 1}}}, "top_over_the_element_eV": {"count": 6, "mean": {"r²SCAN": 1.83, "PBEsol": 1.81, "RPBE": 1.66}, "r²SCAN's_range": [0.99, 2.89], "r²SCAN's_standard_error": 0.3, "methods'_agreement_beyond_0.05_eV": {"on_each_member's_sign": {"agree": 6, "disagree": 0}, "on_each_pair's_order": {"agree": 15, "disagree": 0}}}}, "voids": [{"cell": 1, "took_the_site_of_a_host_atom": "Ta", "solution_energy_eV": {"r²SCAN": -0.06, "PBEsol": -0.05, "RPBE": -0.11}, "barrier_eV": {"r²SCAN": 2.18, "PBEsol": 2.22, "RPBE": 1.93}, "top_over_the_element_eV": {"r²SCAN": 2.12, "PBEsol": 2.17, "RPBE": 1.83}, "end_over_start_eV": {"r²SCAN": 1.55, "PBEsol": 1.56, "RPBE": 1.33}, "log10_of_the_hop's_rate_per_s": {"100 °C": {"r²SCAN": -16.6, "PBEsol": -17.1, "RPBE": -13.2, "spread": 3.9}, "400 °C": {"r²SCAN": -3.2, "PBEsol": -3.5, "RPBE": -1.3, "spread": 2.2}}, "in_r²SCAN": {"start's_distance_from_the_void_Å": 3.2, "at_the_start": {"neighbours": {"Cu": {"count": 11, "shortest_Å": 2.6, "mean_Å": 2.84}, "Ta": {"count": 5, "shortest_Å": 2.9, "mean_Å": 3.23}}, "charge_e": 1.46, "volume_Å³": 13.7, "moment_μB": 0.0, "atoms_near": "Cu -2.13 1.07 -1.04; Cu -1.73 -1.60 -1.31; Cu 1.37 -1.97 1.25; Cu -1.18 -0.59 2.39; Cu 0.99 2.29 1.22; Cu 0.97 0.11 2.63; Cu -1.50 2.17 0.99; Cu 2.60 0.43 1.01; Ta 0.40 0.88 -2.74; Cu -2.75 -0.67 0.71; Ta 2.46 -0.97 -1.42; Cu 2.22 1.87 -0.89; Ta -1.20 -2.83 1.29; Cu 0.10 -1.68 -2.92; Ta 0.35 -3.28 -0.97; Ta -0.22 3.25 -1.14"}, "host_atoms_displaced_over_1_Å_at_the_start": {"Cu": 3, "Ta": 2}, "rise_in_the_cell's_pressure_on_insertion_GPa": 2.94, "estimated_change_at_a_relaxed_volume_eV": {"solution_energy": -0.21, "barrier": -0.19}, "at_the_top": {"neighbours": {"Cu": {"count": 11, "shortest_Å": 2.63, "mean_Å": 2.81}, "Ta": {"count": 3, "shortest_Å": 2.95, "mean_Å": 3.3}}, "charge_e": 1.52, "volume_Å³": 14.0, "moment_μB": 0.0}, "moving_most_across_the_top": "Cu, 2.9 Å from the guest", "at_the_end": {"neighbours": {"Cu": {"count": 10, "shortest_Å": 2.56, "mean_Å": 2.78}, "Ta": {"count": 4, "shortest_Å": 2.95, "mean_Å": 3.15}}, "charge_e": 1.44, "volume_Å³": 13.8, "moment_μB": 0.0}, "jump_Å": 2.2, "neighbours_left_behind": 8, "other_atoms_that_moved_over_1_Å": ["Cu 2.6", "Cu 2.1", "Cu 2.1", "Cu 1.1"], "band": [[0.0, 0.0], [0.2, 0.3], [0.3], [0.3, 1.23], [0.5, 1.4], [1.1, 1.84], [1.5, 2.02], [1.8, 1.94], [1.9, 1.73], [2.0, 1.54], [2.2, 1.37]], "other_bands'_tops_eV": ["2.43", "2.54 (unfinished)"], "moved_with_spin": false, "rise_in_the_cell's_pressure_from_start_to_top_GPa": 1.13}}, {"cell": 1, "solution_energy_eV": {"r²SCAN": 1.55, "PBEsol": 1.41, "RPBE": 1.38}, "barrier_eV": {"r²SCAN": 1.34, "PBEsol": 1.38, "RPBE": 0.99}, "top_over_the_element_eV": {"r²SCAN": 2.89, "PBEsol": 2.78, "RPBE": 2.37}, "end_over_start_eV": {"r²SCAN": 1.21, "PBEsol": 1.25, "RPBE": 0.89}, "log10_of_the_hop's_rate_per_s": {"100 °C": {"r²SCAN": -5.2, "PBEsol": -5.7, "RPBE": -0.5, "spread": 5.2}, "400 °C": {"r²SCAN": 3.1, "PBEsol": 2.8, "RPBE": 5.7, "spread": 2.9}}, "in_r²SCAN": {"start's_distance_from_the_void_Å": 0.6, "at_the_start": {"neighbours": {"Cu": {"count": 5, "shortest_Å": 2.48, "mean_Å": 2.68}, "Ta": {"count": 7, "shortest_Å": 2.55, "mean_Å": 2.97}}, "charge_e": 0.8, "volume_Å³": 14.4, "moment_μB": 0.0}, "host_atoms_displaced_over_1_Å_at_the_start": {"Ta": 1}, "rise_in_the_cell's_pressure_on_insertion_GPa": 2.9, "estimated_change_at_a_relaxed_volume_eV": {"solution_energy": -0.21, "barrier": -0.16}, "at_the_top": {"neighbours": {"Cu": {"count": 5, "shortest_Å": 2.59, "mean_Å": 2.8}, "Ta": {"count": 9, "shortest_Å": 2.65, "mean_Å": 3.15}}, "charge_e": 1.12, "volume_Å³": 14.6, "moment_μB": 0.0}, "moving_most_across_the_top": "Cu, 2.6 Å from the guest", "at_the_end": {"neighbours": {"Cu": {"count": 6, "shortest_Å": 2.59, "mean_Å": 2.85}, "Ta": {"count": 9, "shortest_Å": 2.69, "mean_Å": 3.17}}, "charge_e": 1.18, "volume_Å³": 14.6, "moment_μB": 0.0}, "jump_Å": 1.86, "neighbours_left_behind": 4, "other_atoms_that_moved_over_1_Å": ["Cu 2.4", "Cu 2.1", "Ta 1.5", "Cu 1.1", "Ta 1.1", "Ta 1.0"], "band": [[0.0, 0.0], [0.3, 0.1], [0.5, 0.37], [0.8, 0.73], [1.0, 0.94], [1.0], [1.0, 1.12], [1.2, 1.14], [1.5, 1.26], [1.7, 1.17], [1.9, 1.13]], "other_bands'_tops_eV": ["1.53", "0.78 (to no well)", "1.66 (unfinished)", "1.73 (unfinished)", "1.86 (unfinished)", "2.38 (unfinished)"], "proposed_paths_that_gave_no_band": 1, "moved_with_spin": false, "rise_in_the_cell's_pressure_from_start_to_top_GPa": 0.94}}, {"cell": 2, "took_the_site_of_a_host_atom": "Cu", "solution_energy_eV": {"r²SCAN": 0.13, "PBEsol": 0.11, "RPBE": 0.22}, "barrier_eV": {"r²SCAN": 1.49, "PBEsol": 1.47, "RPBE": 1.29}, "top_over_the_element_eV": {"r²SCAN": 1.62, "PBEsol": 1.58, "RPBE": 1.5}, "end_over_start_eV": {"r²SCAN": 0.07, "PBEsol": -0.01, "RPBE": -0.09}, "log10_of_the_hop's_rate_per_s": {"100 °C": {"r²SCAN": -7.2, "PBEsol": -6.9, "RPBE": -4.5, "spread": 2.7}, "400 °C": {"r²SCAN": 2.0, "PBEsol": 2.2, "RPBE": 3.5, "spread": 1.5}}, "in_r²SCAN": {"start's_distance_from_the_void_Å": 1.5, "at_the_start": {"neighbours": {"Cu": {"count": 11, "shortest_Å": 2.55, "mean_Å": 2.79}, "Ta": {"count": 3, "shortest_Å": 2.89, "mean_Å": 3.19}}, "charge_e": 1.45, "volume_Å³": 13.9, "moment_μB": 0.0}, "host_atoms_displaced_over_1_Å_at_the_start": {"Cu": 4}, "rise_in_the_cell's_pressure_on_insertion_GPa": 2.7, "estimated_change_at_a_relaxed_volume_eV": {"solution_energy": -0.18, "barrier": -0.07}, "at_the_top": {"neighbours": {"Cu": {"count": 11, "shortest_Å": 2.44, "mean_Å": 2.91}, "Ta": {"count": 3, "shortest_Å": 2.7, "mean_Å": 2.95}}, "charge_e": 1.31, "volume_Å³": 14.2, "moment_μB": 0.0, "atoms_near": "Cu -1.59 1.80 0.46; Cu 1.40 -1.61 -1.45; Cu 1.44 2.14 -0.51; Ta -1.15 -2.41 -0.44; Cu 2.24 0.79 1.41; Cu 0.92 0.47 -2.59; Cu 0.06 1.00 2.62; Cu -1.83 1.20 -1.99; Cu -0.84 -0.95 -2.72; Ta 1.85 -2.21 1.08; Ta -0.50 -1.83 2.43; Cu 0.24 2.96 1.26; Cu -2.95 -1.24 0.95; Cu -2.37 0.48 2.42; Cu 2.99 0.92 -1.63"}, "moving_most_across_the_top": "Cu, 2.4 Å from the guest", "at_the_end": {"neighbours": {"Cu": {"count": 9, "shortest_Å": 2.64, "mean_Å": 2.85}, "Ta": {"count": 7, "shortest_Å": 2.84, "mean_Å": 3.29}}, "charge_e": 1.37, "volume_Å³": 14.2, "moment_μB": 0.0}, "jump_Å": 2.09, "neighbours_left_behind": 6, "other_atoms_that_moved_over_1_Å": ["Cu 3.4", "Cu 3.2", "Cu 1.0"], "band": [[0.0, 0.0], [0.3, 1.46], [0.9, 1.04], [1.2, 0.79], [1.4, 1.41], [1.8, 1.01], [1.7, 0.2], [2.0, 0.29], [2.1, 0.63], [2.3, 1.18], [2.1, 0.26]], "band's_warnings": ["neb_end_point"], "other_bands'_tops_eV": ["1.59", "1.78 (unfinished)", "1.91 (unfinished)", "2.12 (unfinished)", "2.61 (unfinished)"], "moved_with_spin": false, "rise_in_the_cell's_pressure_from_start_to_top_GPa": 0.51}}, {"cell": 2, "took_the_site_of_a_host_atom": "Cu", "doubts": ["Some of these results are doubtful; see the notes after them."], "solution_energy_eV": {"r²SCAN": 0.98, "PBEsol": 0.89, "RPBE": 0.94}, "barrier_eV": {"r²SCAN": 1.28, "PBEsol": 1.36, "RPBE": 1.19}, "top_over_the_element_eV": {"r²SCAN": 2.26, "PBEsol": 2.26, "RPBE": 2.13}, "end_over_start_eV": {"r²SCAN": 0.08, "PBEsol": 0.18, "RPBE": 0.13}, "log10_of_the_hop's_rate_per_s": {"100 °C": {"r²SCAN": -4.4, "PBEsol": -5.5, "RPBE": -3.2, "spread": 2.3}, "400 °C": {"r²SCAN": 3.6, "PBEsol": 2.9, "RPBE": 4.2, "spread": 1.3}}, "in_r²SCAN": {"start's_distance_from_the_void_Å": 3.0, "at_the_start": {"neighbours": {"Cu": {"count": 7, "shortest_Å": 2.57, "mean_Å": 2.79}, "Ta": {"count": 6, "shortest_Å": 2.81, "mean_Å": 2.98}}, "charge_e": 1.14, "volume_Å³": 14.4, "moment_μB": 0.0, "atoms_near": "Cu 1.06 -0.43 -2.30; Cu -1.61 -1.53 1.34; Cu -2.50 0.64 0.35; Ta 2.63 0.95 -0.25; Cu 2.28 -1.72 -0.24; Cu 0.99 2.08 -1.79; Ta 1.04 -1.50 2.28; Ta -1.61 -1.97 -1.55; Ta -0.62 2.92 0.19; Cu 1.21 1.97 1.90; Cu 0.21 -2.99 0.16; Ta -1.55 0.60 -2.58; Ta -0.92 0.90 2.82"}, "host_atoms_displaced_over_1_Å_at_the_start": {"Cu": 3}, "rise_in_the_cell's_pressure_on_insertion_GPa": 2.75, "estimated_change_at_a_relaxed_volume_eV": {"solution_energy": -0.19, "barrier": -0.09}, "at_the_top": {"neighbours": {"Cu": {"count": 7, "shortest_Å": 2.51, "mean_Å": 2.69}, "Ta": {"count": 8, "shortest_Å": 2.86, "mean_Å": 3.3}}, "charge_e": 1.28, "volume_Å³": 13.7, "moment_μB": 0.0, "atoms_near": "Cu -1.12 2.19 -0.51; Cu -2.57 -0.26 -0.31; Cu 1.73 1.13 -1.62; Cu 0.74 -2.26 1.22; Cu -1.33 -2.27 -0.77; Cu 2.02 -1.68 -0.90; Ta -0.05 -0.85 -2.73; Ta 2.52 0.05 1.36; Cu -1.73 -1.70 1.55; Ta 0.13 -0.37 2.93; Ta 0.50 2.30 2.01; Ta -2.04 1.42 2.03"}, "moving_most_across_the_top": "Cu, 4.2 Å from the guest", "at_the_end": {"neighbours": {"Cu": {"count": 7, "shortest_Å": 2.52, "mean_Å": 2.7}, "Ta": {"count": 6, "shortest_Å": 2.8, "mean_Å": 3.09}}, "charge_e": 1.23, "volume_Å³": 13.8, "moment_μB": 0.0}, "jump_Å": 2.32, "neighbours_left_behind": 6, "other_atoms_that_moved_over_1_Å": ["Cu 3.1", "Cu 2.9", "Cu 2.8", "Cu 2.4", "Cu 2.3"], "band": [[0.0, 0.0], [0.3, 0.63], [0.8, 0.77], [1.2, 0.69], [1.7, 0.64], [2.0, 0.89], [2.2], [2.4, 0.84], [2.5, 0.41], [2.5, 0.2], [2.3, -0.01]], "other_bands'_tops_eV": ["1.29 (unfinished)", "1.46 (unfinished)"], "moved_with_spin": false, "rise_in_the_cell's_pressure_from_start_to_top_GPa": 0.57}, "notes_on_the_results": {"doubts": ["The motion across the top is chiefly that of other atoms, so the barrier of the hopping atom's own step may differ."]}}, {"cell": 3, "took_the_site_of_a_host_atom": "Ta", "solution_energy_eV": {"r²SCAN": -0.09, "PBEsol": -0.09, "RPBE": -0.09}, "barrier_eV": {"r²SCAN": 1.17, "PBEsol": 1.17, "RPBE": 1.18}, "top_over_the_element_eV": {"r²SCAN": 1.08, "PBEsol": 1.07}, "end_over_start_eV": {"r²SCAN": 0.55, "PBEsol": 0.51, "RPBE": 0.49}, "log10_of_the_hop's_rate_per_s": {"100 °C": {"r²SCAN": -2.9, "PBEsol": -2.9, "RPBE": -3.1, "spread": 0.2}, "400 °C": {"r²SCAN": 4.4, "PBEsol": 4.4, "RPBE": 4.3, "spread": 0.1}}, "in_r²SCAN": {"start's_distance_from_the_void_Å": 2.0, "at_the_start": {"neighbours": {"Cu": {"count": 8, "shortest_Å": 2.5, "mean_Å": 2.94}, "Ta": {"count": 8, "shortest_Å": 2.75, "mean_Å": 3.18}}, "charge_e": 1.25, "volume_Å³": 14.4, "moment_μB": 0.0, "atoms_near": "Cu 0.09 -1.05 2.27; Cu -0.31 2.23 -1.52; Ta -2.46 0.75 -0.97; Cu -0.35 0.03 -2.73; Cu -0.19 -2.77 0.48; Cu -1.61 -1.82 -1.54; Ta 2.37 -1.57 0.77; Ta 0.43 2.87 0.94; Ta 2.40 -0.24 -1.87; Ta 2.34 1.10 1.67; Cu -2.62 -1.59 0.72; Ta 0.95 -2.40 -1.95; Cu -2.07 2.27 1.10; Cu 2.47 2.23 -0.80"}, "host_atoms_displaced_over_1_Å_at_the_start": {"Cu": 2, "Ta": 1}, "rise_in_the_cell's_pressure_on_insertion_GPa": 2.92, "estimated_change_at_a_relaxed_volume_eV": {"solution_energy": -0.21, "barrier": -0.02}, "at_the_top": {"neighbours": {"Cu": {"count": 7, "shortest_Å": 2.51, "mean_Å": 2.8}, "Ta": {"count": 8, "shortest_Å": 2.65, "mean_Å": 3.39}}, "charge_e": 1.34, "volume_Å³": 14.7, "moment_μB": 0.0, "atoms_near": "Cu 1.00 -2.16 0.80; Cu 1.25 0.11 2.27; Ta -1.67 1.93 -0.71; Cu -2.32 -0.69 1.19; Cu 0.63 0.77 -2.60; Cu -0.36 -1.71 -2.18; Ta 2.71 1.16 -0.73; Cu -1.86 -2.45 -0.50; Ta 2.22 -1.45 -1.65; Cu 0.68 2.84 -1.15; Ta -1.54 1.29 2.86; Ta -0.78 -1.54 3.05"}, "moving_most_across_the_top": "the guest", "at_the_end": {"neighbours": {"Cu": {"count": 7, "shortest_Å": 2.48, "mean_Å": 2.8}, "Ta": {"count": 8, "shortest_Å": 2.83, "mean_Å": 3.24}}, "charge_e": 1.27, "volume_Å³": 14.3, "moment_μB": 0.0}, "jump_Å": 2.22, "neighbours_left_behind": 7, "other_atoms_that_moved_over_1_Å": ["Ta 2.6", "Cu 2.4", "Cu 1.6", "Cu 1.6", "Cu 1.0"], "band": [[0.0, 0.0], [0.2, 0.1], [0.4, 0.21], [0.5, 0.47], [0.9, 0.9], [1.3], [1.7, 0.95], [1.9, 0.82], [2.0, 0.76], [2.2, 0.8], [2.2, 0.73]], "other_bands'_tops_eV": ["1.02", "1.02", "3.85 (unfinished)"], "moved_with_spin": false, "rise_in_the_cell's_pressure_from_start_to_top_GPa": 0.11}}, {"cell": 3, "solution_energy_eV": {"r²SCAN": 0.44, "PBEsol": 0.42, "RPBE": 0.67}, "barrier_eV": {"r²SCAN": 0.55, "PBEsol": 0.58, "RPBE": 0.36}, "top_over_the_element_eV": {"r²SCAN": 0.99, "PBEsol": 1.01, "RPBE": 1.03}, "end_over_start_eV": {"r²SCAN": -0.57, "PBEsol": -0.61, "RPBE": -0.64}, "log10_of_the_hop's_rate_per_s": {"100 °C": {"r²SCAN": 5.4, "PBEsol": 5.0, "RPBE": 8.1, "spread": 3.1}, "400 °C": {"r²SCAN": 9.0, "PBEsol": 8.8, "RPBE": 10.5, "spread": 1.7}}, "in_r²SCAN": {"start's_distance_from_the_void_Å": 1.2, "at_the_start": {"neighbours": {"Cu": {"count": 8, "shortest_Å": 2.55, "mean_Å": 2.79}, "Ta": {"count": 6, "shortest_Å": 2.75, "mean_Å": 3.08}}, "charge_e": 1.22, "volume_Å³": 13.9, "moment_μB": 0.0, "atoms_near": "Cu 1.73 1.84 0.36; Cu 0.47 -0.98 -2.33; Cu 1.76 -1.92 0.68; Cu -2.66 0.57 0.36; Ta -0.80 -1.65 2.05; Cu -0.17 -2.70 -0.61; Ta -1.52 1.30 -1.95; Cu 1.95 0.78 -1.93; Cu -1.93 -1.47 -1.62; Ta 1.55 0.21 2.54; Ta -1.17 2.83 0.60; Cu 3.22 -0.10 0.10; Ta -1.29 0.86 2.86; Ta 0.70 3.17 -1.54"}, "host_atoms_displaced_over_1_Å_at_the_start": {"Cu": 4, "Ta": 1}, "rise_in_the_cell's_pressure_on_insertion_GPa": 2.66, "estimated_change_at_a_relaxed_volume_eV": {"solution_energy": -0.17, "barrier": -0.07}, "at_the_top": {"neighbours": {"Cu": {"count": 9, "shortest_Å": 2.5, "mean_Å": 2.79}, "Ta": {"count": 5, "shortest_Å": 2.79, "mean_Å": 3.25}}, "charge_e": 1.3, "volume_Å³": 14.2, "moment_μB": 0.0, "atoms_near": "Cu 1.58 -1.24 1.49; Cu -0.77 -2.48 0.02; Cu 0.92 2.25 0.93; Cu 1.58 1.56 -1.43; Cu -2.47 -0.84 -0.69; Cu 0.07 -0.01 -2.76; Ta -1.60 1.96 -1.18; Ta -1.03 -0.96 2.51; Cu 2.87 0.65 0.61; Cu -2.77 1.10 1.06; Cu 0.14 -2.33 -2.16; Ta 2.77 -1.25 -1.34; Ta 1.15 0.87 3.14"}, "moving_most_across_the_top": "the guest", "at_the_end": {"neighbours": {"Cu": {"count": 11, "shortest_Å": 2.61, "mean_Å": 2.91}, "Ta": {"count": 6, "shortest_Å": 3.0, "mean_Å": 3.32}}, "charge_e": 1.46, "volume_Å³": 14.2, "moment_μB": 0.0}, "jump_Å": 2.69, "neighbours_left_behind": 6, "other_atoms_that_moved_over_1_Å": ["Cu 2.7", "Cu 1.7", "Cu 1.7", "Ta 1.3", "Cu 1.2", "Cu 1.1"], "band": [[0.0, 0.0], [0.1, 0.31], [0.2, 0.48], [0.3, 0.45], [0.5, 0.4], [1.1, 0.64], [1.7, 0.31], [1.9, -0.01], [2.2, -0.18], [2.5, -0.32], [2.7, -0.54]], "other_bands'_tops_eV": ["1.22", "1.92 (unfinished)", "2.42 (unfinished)"], "moved_with_spin": false, "rise_in_the_cell's_pressure_from_start_to_top_GPa": 0.48}}], "run_times": ["a search for paths on the learned potential PET-MAD-S 1.6 (101 atoms): 3,185 s on 16 vCPUs (Intel Xeon).", "r²SCAN relaxations and elastic bands in our DFT code, for a guest in a void, 12 runs (101 atoms): 26 to 144 s each on one H100.", "searches for saddles and their ends with a learned potential, and not DFT, 6 runs (101 atoms): 3 to 137 s each on one shared H100.", "searches for lower electronic states, and single points in r²SCAN, PBEsol and RPBE, in our DFT code, 7 runs (100 to 101 atoms): 58 to 169 s each on one H100.", "r²SCAN relaxation of an element's crystal in our DFT code (2 atoms): 12 s on 8 vCPUs (AMD EPYC).", "PBEsol relaxation of an element's crystal in our DFT code (2 atoms): 8 s on 8 vCPUs (AMD EPYC).", "RPBE relaxation of an element's crystal in our DFT code (2 atoms): 9 s on 8 vCPUs (AMD EPYC).", "searches for lower electronic states, and single points in r²SCAN, PBEsol and RPBE, in our DFT code, 2 runs (100 atoms): 49 to 52 s each on one H200."]}